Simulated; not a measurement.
{"formula": "C12H10CuIN6", "space_group": "P-1", "property": "spin–orbit splittings at the band edges", "method": {"name": "r²SCAN with spin–orbit coupling", "program": "dft", "known_error": "In our tests on 11 semiconductors with no atom heavier than tellurium, r²SCAN's split-off energies were typically 5% under the measured ones (in Carrier and Wei, arXiv:cond-mat/0403409), while its gaps are usually too narrow, and its spin splittings have had only one test against measurement (Sakano et al., arXiv:1205.3005)."}, "notes": ["The bands, and so the gap, were made self-consistent with spin–orbit coupling, with no atom moved.", "The crystal has an inversion, which with time reversal keeps every level twofold, so no band's spins are split.", "Coordinates of k are in the reciprocal axes of the conventional cell.", "The remaining notes are on the crystal's structure and ground state.", "r²SCAN binds monovalent Cu in halides too weakly against divalent Cu and the metal, by 0.3 to 0.5 eV for each Cu atom in our tests against measurement. So it makes the real CuCl, CuBr and CuI unstable, and halides with less Cu too stable.", "r²SCAN+rVV10 puts Cu's and Ag's filled d levels too high, so such a compound's gap is typically 0.6 to 1.1 eV too narrow, and can close."], "caution": "The crystal's structure or ground state is in some doubt; see the notes after the results.", "values": {"r²SCAN_gap_without_the_coupling_eV": 1.21, "r²SCAN_gap_with_the_coupling_eV": 1.19, "valence_top_at": "near k = (0.42, 0.5, 0.25)", "conduction_bottom_at": "zone-boundary point k = (0, 0, 0.5)", "valence_spin_splitting_meV": 0, "valence_spin_splitting_coefficient_α_eV_Å": 0, "conduction_spin_splitting_meV": 0, "conduction_spin_splitting_coefficient_α_eV_Å": 0}, "structure": {"cell": {"a": 8.018, "b": 8.976, "c": 10.096, "alpha": 74.92, "beta": 74.41, "gamma": 65.48}, "sites": [["Cu", "2i", 0.04, 0.499, 0.1184], ["C", "2i", 0.1194, 0.8091, 0.1079], ["C", "2i", 0.1776, 0.4423, 0.3652], ["C", "2i", 0.2048, 0.921, 0.6099], ["C", "2i", 0.1858, 0.6038, 0.2998], ["C", "2i", 0.1855, 0.9053, 0.1516], ["C", "2i", 0.2105, 0.1978, 0.4906], ["C", "2i", 0.266, 0.7803, 0.7083], ["C", "2i", 0.2674, 0.049, 0.5951], ["C", "2i", 0.2543, 0.6925, 0.3514], ["C", "2i", 0.2545, 0.8452, 0.2752], ["C", "2i", 0.3857, 0.7719, 0.7896], ["C", "2i", 0.4384, 0.9067, 0.7691], ["N", "2i", 0.1013, 0.3694, 0.3121], ["N", "2i", 0.1244, 0.2159, 0.389], ["N", "2i", 0.1198, 0.6611, 0.1787], ["N", "2i", 0.2441, 0.3387, 0.4795], ["N", "2i", 0.331, 0.3728, 0.565], ["N", "2i", 0.3829, 0.0418, 0.6734], ["H", "2i", 0.0664, 0.849, 0.0113], ["H", "2i", 0.1086, 0.9316, 0.5478], ["H", "2i", 0.1862, 1.0236, 0.0894], ["H", "2i", 0.218, 0.6794, 0.7239], ["H", "2i", 0.2275, 0.4477, 0.6302], ["H", "2i", 0.3102, 0.6411, 0.4466], ["H", "2i", 0.3075, 0.9171, 0.3121], ["H", "2i", 0.3864, 0.2603, 0.6271], ["H", "2i", 0.4357, 0.6644, 0.8684], ["H", "2i", 0.4701, 0.0944, 0.1682], ["I", "2i", 0.2928, 0.3409, 0.9319]], "relaxed_in": "r²SCAN+rVV10", "starting_structure": "a measured one from the Crystallography Open Database"}, "ground_state": {"method": "r²SCAN+rVV10", "program": "dft", "energy_above_hull_meV_per_atom": 248, "magnetic_order": "none"}, "notes_on_the_results": {"notes": ["Without the coupling, neither edge is a threefold level that lies clear of the other bands, so no split-off energy is given.", "The remaining notes are on the crystal's structure and ground state.", "Its volume ends 7% smaller and its cell's a ends 6% shorter than in the measured structure from which it began. The calculation leaves out thermal and zero-point expansion."]}, "run_times": {"this_property": ["r²SCAN single point, 2 runs (60 atoms): 13 s (18 k-points) and 60 s (80 k-points) on 16 vCPUs (Intel Xeon).", "r²SCAN single point with band energies, 2 runs (60 atoms, 18 k-points): 19 s (bands at 96 k-points) and 24 s (bands at 22 k-points) on 16 vCPUs.", "r²SCAN+SOC single point with band energies (60 atoms, 18 k-points, with a search for the band edges over many further k-points): 50 s on 16 vCPUs (Intel Xeon).", "Together these used 44 vCPU-minutes."]}}